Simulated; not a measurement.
{"formula": "RbCuAuSe2", "space_group": "Cmme", "property": "band gap", "method": {"name": "HSE06, without phonons or spin–orbit coupling", "program": "dft", "known_error": "In our tests HSE06 closed several narrow gaps, of up to 0.3 eV, and an optical one of 0.75 eV. A zero can also be false where the real crystal has a lower symmetry."}, "notes": ["The calculation keeps the crystal's symmetry, so it could miss a gap that needs orbitals or charges to order, or atoms to pair."], "values": {"band_gap_eV": 0.0, "band_gap_with_spin_orbit_eV": null}, "structure": {"cell": {"a": 5.961, "b": 12.187, "c": 7.008}, "sites": [["Rb", "4g", 0, 0.25, 0.2508], ["Cu", "4a", 0.25, 0, 0], ["Au", "4d", 0, 0, 0.5], ["Se", "8m", 0, 0.1029, 0.7981]], "relaxed_in": "r²SCAN+rVV10", "starting_structure": "a calculated one from the Alexandria database"}, "ground_state": {"method": "r²SCAN+rVV10", "program": "dft", "energy_above_hull_meV_per_atom": 58, "band_gap_eV": 0.0, "band_gap_with_spin_orbit_eV": 0.0, "magnetic_order": "none"}, "notes_on_the_results": {"notes": ["HSE06 with spin–orbit coupling wasn't run, since so plain a metal would have no gap with it either."]}, "run_times": {"this_property": ["HSE06 single point with band energies (10 atoms, 90 k-points, bands at 9 k-points): 53 s on 16 vCPUs (Intel Xeon).", "HSE06 single point (10 atoms, 90 k-points): 63 s on 16 vCPUs (Intel Xeon).", "Together these used 31 vCPU-minutes."]}}